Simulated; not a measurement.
{"material": "amorphous Nb₀.₈Si₀.₂O₂.₄ on 4H-SiC", "family": "amorphous insulators on GaN and silicon carbide", "design": {"channel": "4H-SiC", "host": "Nb", "guest": "Si", "share": 0.2, "nitrogen": 0}, "what": "one cell of amorphous Nb₀.₈Si₀.₂O₂.₄", "formula": "Nb24O72Si6", "method": "Quenched from the melt with the learned potential PET-MAD, which also gave the vibrations, and relaxed with its cell in r²SCAN (our DFT code). The gap with vibrations is from one snapshot, so its difference from the gap at rest is noisy. A gap is at Γ. It passes over one filled level for every 20 anions, and up to as many empty ones that are spread over fewer than ten atoms. The number of empty levels that are passed over is 0 in r²SCAN, 0 in HSE06, and in dielectric-dependent PBE0 0 at rest and 2 in the snapshot. So those four gaps may not all end on the same level. With no empty level passed over in each, and the same filled ones, the gaps would be 3.63, 4.67, 5.55 and 4.88 eV. Our DFT code is version 0.2.0, and VASP is version 6.6.1, in our patched build r10. PET-MAD gives forces in two ways, as the gradient of its energy and by a quicker direct prediction, which needn't agree with it. This cell was quenched with the gradient, and the glasses in the method's own check against measurements with the direct forces. The optical permittivity is from r²SCAN in VASP.", "check_against_measurements": {"summary": "Barriers for holes were compared with 18 photoemission values from three groups, mostly of simple oxides on GaN. A change of insulator within one group's values was 0.63 eV off, against 1.03 eV for predicting no change, but among the metal oxides alone it was hardly better than predicting no change. Barriers for electrons failed the same check (1.6 eV off, no better than no change), and oxynitrides, the interface's own dipole and the other properties are unchecked.", "properties": {"barrier for holes": {"bar": "missed, with an error in a change of 0.63 eV, where 0.5 was allowed and predicting no change gives 1.03", "least_change_taken_as_resolved": "0.65 eV"}}, "failed": {"barrier for electrons": "an error in a change of 1.63 eV, against a bar of 0.50 and 1.60 for predicting no change"}}, "known_limit": "Against 12 measured cases on GaN and SiC, ten of this method's conduction edges were within about 0.8 eV, as often high as low. MgO's was about 3 eV too low, and that of an oxide of Al and Ti 1.5 eV too high. So a change in the barrier for electrons between insulators was no better than predicting none.", "caveats": ["By our own rule, a cell is partly crystallised if its cations' strongest Bragg peak is over half a perfect crystal's. Glassy ones have 0.15 to 0.4 of it, and some lie between.", "The hybrid's gaps of these glasses can miss those of real films by about 2 eV either way. Silica's is 9.9 eV against a measured 8.9 (Afanas'ev and Stesmans, 2000), and MgO's barriers on GaN are 2.3 eV for holes and 0.1 for electrons, against a measured 1.2 and 2.8 (Supardan and colleagues, 2019)."], "quench_ps": 13.8, "partly_crystallised": false, "density_g_cm3": 3.635, "optical_permittivity_zz": 3.807, "gap_ev": {"r2scan": 3.628, "hse06": 4.669, "dielectric_dependent_pbe0": 5.551, "dielectric_dependent_pbe0_with_vibrations": 5.167}, "cations": {"Nb": {"anions_around": 5.125, "median_bond_angstrom": 1.931}, "Si": {"anions_around": 4.0, "median_bond_angstrom": 1.623}}, "largest_force_left_ev_angstrom": 0.051, "structure_from_learned_potential": {"lattice_angstrom": [[11.781, 0.0, 0.0], [0.0, 11.781, 0.0], [0.0, 0.0, 11.781]], "sites_fractional": [["O", 0.1085, 0.0239, 0.209], ["O", 0.6451, 0.5529, 0.7407], ["O", 0.2276, 0.2866, 0.5821], ["O", 0.3091, 0.9718, 0.2813], ["Nb", 0.6518, 0.3565, 0.2256], ["Si", 0.5257, 0.4775, 0.4686], ["O", 0.7489, 0.2662, 0.132], ["Nb", 0.4294, 0.9851, 0.3795], ["O", 0.0834, 0.4468, 0.7501], ["O", 0.4023, 0.7656, 0.1527], ["Nb", 0.687, 0.8323, 0.9656], ["O", 0.288, 0.3691, 0.3589], ["O", 0.172, 0.5305, 0.5648], ["O", 0.2812, 0.6585, 0.3365], ["O", 0.6447, 0.7249, 0.5806], ["Nb", 0.7212, 0.946, 0.2577], ["Nb", 0.6827, 0.8561, 0.6929], ["Nb", 0.8886, 0.7568, 0.3806], ["O", 0.661, 0.5083, 0.1978], ["Nb", 0.4146, 0.1987, 0.8398], ["O", 0.5485, 0.8989, 0.6322], ["O", 0.6226, 0.7812, 0.8306], ["O", 0.8481, 0.2889, 0.5378], ["Nb", 0.0483, 0.482, 0.0968], ["O", 0.6378, 0.4373, 0.9983], ["O", 0.3553, 0.0208, 0.517], ["O", 0.5074, 0.2925, 0.1727], ["O", 0.2826, 0.1768, 0.2037], ["O", 0.8486, 0.4704, 0.668], ["O", 0.7641, 0.1525, 0.7119], ["O", 0.4243, 0.5431, 0.1525], ["O", 0.4958, 0.5664, 0.922], ["O", 0.9673, 0.6757, 0.2889], ["Nb", 0.7537, 0.5807, 0.6128], ["O", 0.0099, 0.8623, 0.0884], ["O", 0.1751, 0.5055, 0.1884], ["O", 0.4656, 0.3529, 0.8032], ["O", 0.6383, 0.7067, 0.0552], ["O", 0.2236, 0.6147, 0.7638], ["O", 0.8394, 0.6462, 0.4879], ["O", 0.9596, 0.2378, 0.3026], ["Nb", 0.5587, 0.566, 0.0653], ["Nb", 0.8357, 0.2995, 0.6919], ["Nb", 0.4866, 0.7424, 0.5518], ["O", 0.5712, 0.1445, 0.8317], ["O", 0.1877, 0.7263, 0.098], ["O", 0.762, 0.0845, 0.3252], ["Si", 0.1188, 0.5619, 0.6887], ["O", 0.7301, 0.929, 0.1023], ["Nb", 0.0981, 0.317, 0.8463], ["Si", 0.0622, 0.7439, 0.0449], ["O", 0.0635, 0.7478, 0.9076], ["O", 0.7347, 0.8062, 0.3332], ["O", 0.3945, 0.1845, 0.9817], ["O", 0.4585, 0.8372, 0.4216], ["O", 0.0121, 0.2317, 0.9601], ["O", 0.3433, 0.075, 0.7494], ["O", 0.5287, 0.916, 0.0034], ["Nb", 0.9452, 0.763, 0.7966], ["Nb", 0.8509, 0.204, 0.394], ["O", 0.443, 0.6688, 0.6909], ["O", 0.2234, 0.873, 0.7685], ["O", 0.9765, 0.258, 0.7461], ["Nb", 0.271, 0.4077, 0.5157], ["O", 0.9692, 0.9038, 0.742], ["O", 0.5187, 0.3982, 0.3552], ["O", 0.9416, 0.3703, 0.1119], ["O", 0.1183, 0.4325, 0.9675], ["Nb", 0.9602, 0.9636, 0.5789], ["O", 0.7332, 0.3173, 0.3522], ["O", 0.9296, 0.0859, 0.4914], ["O", 0.3656, 0.7701, 0.9113], ["O", 0.7111, 0.9703, 0.8302], ["O", 0.7157, 0.3491, 0.7983], ["O", 0.8077, 0.7197, 0.7117], ["O", 0.9876, 0.6268, 0.0667], ["Si", 0.7043, 0.1095, 0.8289], ["O", 0.9079, 0.9168, 0.2754], ["O", 0.2362, 0.2593, 0.828], ["Nb", 0.3887, 0.8652, 0.0366], ["O", 0.9888, 0.8439, 0.4838], ["Si", 0.2407, 0.0461, 0.1846], ["O", 0.6521, 0.4868, 0.5226], ["O", 0.8351, 0.7894, 0.9235], ["O", 0.3351, 0.821, 0.6094], ["O", 0.5657, 0.9787, 0.2846], ["O", 0.7983, 0.9295, 0.605], ["Nb", 0.3166, 0.7401, 0.7618], ["Nb", 0.3934, 0.2712, 0.2816], ["Si", 0.9883, 0.9657, 0.1754], ["Nb", 0.8801, 0.2108, 0.0522], ["O", 0.7847, 0.1585, 0.9337], ["Nb", 0.2899, 0.632, 0.1949], ["O", 0.9191, 0.0723, 0.1166], ["O", 0.1205, 0.0122, 0.6096], ["O", 0.4844, 0.6109, 0.4584], ["O", 0.4485, 0.1603, 0.3707], ["O", 0.2825, 0.9861, 0.0675], ["Nb", 0.5914, 0.4446, 0.8399], ["O", 0.4275, 0.4246, 0.5536], ["Nb", 0.269, 0.9781, 0.6503], ["O", 0.0226, 0.659, 0.6937]]}, "structure_after_r2scan": {"lattice_angstrom": [[11.441, 0.123, 0.057], [0.123, 11.606, -0.542], [0.057, -0.542, 12.241]], "sites_fractional": [["O", 0.1263, 0.0245, 0.2176], ["O", 0.6425, 0.5542, 0.7501], ["O", 0.2301, 0.222, 0.5638], ["O", 0.3434, 0.9594, 0.2554], ["Nb", 0.654, 0.3712, 0.2445], ["Si", 0.5012, 0.4662, 0.4877], ["O", 0.7481, 0.2882, 0.1391], ["Nb", 0.4445, 0.9768, 0.3747], ["O", 0.0646, 0.4881, 0.7944], ["O", 0.4347, 0.7364, 0.1212], ["Nb", 0.6905, 0.8316, 0.9656], ["O", 0.2754, 0.3505, 0.3669], ["O", 0.1258, 0.4615, 0.5799], ["O", 0.2931, 0.7095, 0.3123], ["O", 0.6358, 0.7204, 0.5821], ["Nb", 0.7532, 0.9497, 0.2513], ["Nb", 0.6702, 0.8545, 0.7021], ["Nb", 0.8753, 0.7049, 0.3768], ["O", 0.6549, 0.523, 0.2126], ["Nb", 0.4091, 0.2069, 0.8356], ["O", 0.5323, 0.902, 0.6496], ["O", 0.6233, 0.7762, 0.8348], ["O", 0.7996, 0.2623, 0.5593], ["Nb", 0.0282, 0.5143, 0.1305], ["O", 0.6518, 0.4609, 0.0049], ["O", 0.3532, 0.008, 0.5027], ["O", 0.519, 0.2858, 0.1851], ["O", 0.2994, 0.1695, 0.1978], ["O", 0.8471, 0.4657, 0.6612], ["O", 0.788, 0.1445, 0.74], ["O", 0.4272, 0.5306, 0.1611], ["O", 0.4921, 0.5778, 0.9425], ["O", 0.9484, 0.6092, 0.2696], ["Nb", 0.7423, 0.5726, 0.6216], ["O", 0.0375, 0.8842, 0.0583], ["O", 0.1723, 0.5299, 0.1976], ["O", 0.4726, 0.3621, 0.8152], ["O", 0.6625, 0.7125, 0.0547], ["O", 0.2316, 0.6054, 0.7166], ["O", 0.8187, 0.613, 0.4779], ["O", 0.9889, 0.2586, 0.3851], ["Nb", 0.5618, 0.5828, 0.0827], ["Nb", 0.8364, 0.296, 0.7069], ["Nb", 0.476, 0.7453, 0.5456], ["O", 0.5719, 0.1504, 0.828], ["O", 0.213, 0.7356, 0.0725], ["O", 0.7843, 0.1032, 0.2991], ["Si", 0.1044, 0.5496, 0.6888], ["O", 0.7317, 0.94, 0.1035], ["Nb", 0.0946, 0.35, 0.8646], ["Si", 0.0824, 0.7536, 0.019], ["O", 0.0821, 0.7451, 0.8852], ["O", 0.7606, 0.7976, 0.3206], ["O", 0.3803, 0.1837, 0.9678], ["O", 0.4821, 0.829, 0.4204], ["O", 0.9917, 0.2542, 0.9481], ["O", 0.3362, 0.0931, 0.7298], ["O", 0.5254, 0.9077, 0.0024], ["Nb", 0.9487, 0.7682, 0.787], ["Nb", 0.8506, 0.2142, 0.4126], ["O", 0.4447, 0.6915, 0.6932], ["O", 0.2215, 0.8964, 0.7533], ["O", 0.9916, 0.2828, 0.7408], ["Nb", 0.2479, 0.3572, 0.5203], ["O", 0.9657, 0.9023, 0.7284], ["O", 0.5128, 0.3919, 0.3685], ["O", 0.9445, 0.3796, 0.1302], ["O", 0.1061, 0.4457, 0.9985], ["Nb", 0.9421, 0.9475, 0.5657], ["O", 0.7511, 0.3385, 0.3583], ["O", 0.9019, 0.0614, 0.4834], ["O", 0.3516, 0.7747, 0.89], ["O", 0.7087, 0.9682, 0.8358], ["O", 0.7324, 0.3623, 0.8165], ["O", 0.8039, 0.7172, 0.7077], ["O", 0.9984, 0.6536, 0.0595], ["Si", 0.7068, 0.1096, 0.8407], ["O", 0.925, 0.9227, 0.2443], ["O", 0.2389, 0.2948, 0.8296], ["Nb", 0.3853, 0.8461, 0.0258], ["O", 0.9663, 0.8155, 0.4662], ["Si", 0.2592, 0.0374, 0.1802], ["O", 0.6285, 0.4778, 0.542], ["O", 0.8461, 0.7957, 0.9156], ["O", 0.3182, 0.8166, 0.5905], ["O", 0.5974, 0.9731, 0.3144], ["O", 0.7824, 0.9206, 0.6103], ["Nb", 0.3012, 0.7482, 0.7425], ["Nb", 0.4012, 0.2639, 0.2876], ["Si", 0.0075, 0.98, 0.1586], ["Nb", 0.881, 0.2256, 0.0543], ["O", 0.7714, 0.1572, 0.954], ["Nb", 0.2977, 0.6401, 0.1838], ["O", 0.9469, 0.0965, 0.1136], ["O", 0.1046, 0.0005, 0.5912], ["O", 0.452, 0.5974, 0.4733], ["O", 0.4514, 0.1528, 0.3713], ["O", 0.2836, 0.9766, 0.058], ["Nb", 0.5914, 0.4613, 0.8555], ["O", 0.4029, 0.4047, 0.5599], ["Nb", 0.2601, 0.9871, 0.6335], ["O", 0.0199, 0.6595, 0.6746]]}, "run_times": ["r²SCAN and HSE06 on the channel's crystal in our DFT code (8 atoms): 8 s on 16 vCPUs (Intel Xeon).", "melt and quench of the insulator on the channel with PET-MAD, 10 runs (282 atoms): 1,408 to 6,523 s each on 16 vCPUs (AMD EPYC).", "r²SCAN relaxation of the stack in our DFT code, 10 runs (378 atoms): 264 to 439 s each on 16 vCPUs (AMD EPYC, Intel Xeon).", "melt, quench and vibrations of the glass with PET-MAD, on its energy's gradient, 6 runs (102 atoms): 3,851 to 4,042 s each on 4 vCPUs (AMD EPYC).", "r²SCAN relaxation of the glass in our DFT code, 6 runs (102 atoms): 176 to 1,251 s each on 16 vCPUs (AMD EPYC, Intel Xeon).", "levels of the glass in our DFT code, once with HSE06 and twice with dielectric-dependent PBE0, 6 runs (102 atoms): 224 to 452 s each on 16 vCPUs (AMD EPYC, Intel Xeon)."]}